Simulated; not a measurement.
{"formula": "MgMo3S4", "space_group": "P-1", "property": "point defect", "of": {"defect": "S vacancy", "site": ["S", "2i", 0.402, 0.2061, 0.1441]}, "method": {"name": "HSE06 supercell at one k-point, with the atoms held where r²SCAN left them after a search in PBEsol, and corrected for its size", "program": "VASP 6.6.1, with our DFT code for the band gap and the permittivities, and pydefect 0.10.1 for the correction", "known_error": "Seven anion vacancies' levels were 0.5 eV from measured ones on average."}, "notes": ["Only the nearest neighbours are listed, so longer bonds may be left out.", "The remaining notes are on the crystal's structure and ground state.", "The gap in r²SCAN is typically 20 to 30% too narrow, by our tests."], "caution": "The crystal's structure or ground state is in some doubt; see the notes after the results.", "values": {"host_band_gap_eV": 1.89, "stable_charges": [0, -1], "transition_levels": [{"charges": "0/-1", "above_valence_band_eV": 1.39, "below_conduction_band_eV": 0.5}]}, "structure": {"cell": {"a": 6.691, "b": 6.627, "c": 6.571, "alpha": 98.09, "beta": 90.94, "gamma": 100.07}, "sites": [["Mg", "2i", 0.1026, 0.291, -0.0169], ["Mo", "2i", 0.2359, 0.0313, 0.4164], ["Mo", "2i", 0.3962, 0.7282, 0.5411], ["Mo", "2i", 0.4562, 0.0957, 0.7694], ["S", "2i", 0.1128, 0.8767, 0.7312], ["S", "2i", 0.2101, 0.673, 0.2027], ["S", "2i", 0.2894, 0.3616, 0.636], ["S", "2i", 0.402, 0.2061, 0.1441]], "relaxed_in": "r²SCAN", "starting_structure": "a calculated one from the Materials Project"}, "ground_state": {"method": "r²SCAN", "program": "our DFT code", "energy_above_hull_meV_per_atom": 0, "magnetic_order": "none"}, "notes_on_the_results": {"notes": ["Charges from +2 to −4 were calculated, in a supercell of 48 atoms whose images lie 9.5 Å apart. There, at one mean-value k-point, away from Γ, VASP relaxed 20 defect structures with PBEsol, and then, with r²SCAN, the best at each charge that the defect held. A relaxation stops, often at its first step in the second functional, once it is predicted to gain under 4 meV more in the first or 8 meV in the second, and that gain is counted. One that runs out of steps may have up to 50 meV left. The size correction (after Kumagai and Oba) uses a static permittivity of 15 to 26 by axis. Of three sites it is on the one that is lowest at a charge of 0, by 0.30 and 0.55 eV in PBEsol. Its other charges were started only there, and on another site its levels may differ. Of the four sites that S has, only three were calculated.", "VASP then ran HSE06 on four of the defect's structures and on the perfect cell, with the atoms held. Those are the states that were stable in r²SCAN or might become so, and the hybrid hasn't tested any other charge. The valence-band top is the perfect cell's highest level, moved by r²SCAN's step from its k-point to the true top, and the gap of 1.9 eV is HSE06's by our DFT code.", "As the Fermi level rises through the gap, the defect's charge goes from 0 to −1. (0/−1) lies 1.39 eV above the valence-band top and 0.50 eV below the conduction-band bottom. No positive state was found to be stable in the gap.", "Counting from the valence-band top, the study from r²SCAN's energies, in the same gap, has (0/−1) at 1.47 eV.", "At a charge of 0, its 4 nearest Mo (at first 2.40 to 2.52 Å away) move about 0.05 Å inwards, and its nearest Mg (at first 2.44 Å away) moves about 0.3 Å inwards. At a charge of −1, with one unpaired electron and 50% of the atoms' spin on one Mo, one Mg atom nearby moves 1.5 Å towards the site, and then has 2 S at 2.51 to 2.97 Å and 2 Mo at 2.87 to 2.95 Å.", "The remaining notes are on the crystal's structure and ground state.", "The crystal's relaxation moved far from the starting structure."]}, "run_times": {"this_property": ["Our DFT code, r²SCAN single point (16 atoms, 36 k-points): 9 s on 4 vCPUs (AMD EPYC).", "Our DFT code, HSE06 single point with band energies (16 atoms, 60 k-points, bands at 10 k-points): 6.1 min on 16 vCPUs (Intel Xeon).", "Our DFT code, r²SCAN single point with band energies (16 atoms, 80 k-points, bands at 4 k-points): 5 s on 16 vCPUs (AMD EPYC).", "Our DFT code, r²SCAN DFPT Γ-point phonons, permittivity and Born charges with their ground state (16 atoms, 90 k-points, further k-points of its own for the field's response): 74 s on 16 vCPUs (AMD EPYC).", "pydefect, finite-size charge corrections, 23 runs: 2 to 3 s each on 4 vCPUs, summing to 49 s.", "Its runs, timed or not, include those on the perfect crystal, and the semilocal search for the defect's structures."]}}